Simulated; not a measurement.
{"material": "amorphous Ta₈₃Bi₁₇ oxide", "nominal_atomic_percent": {"Bi": 5.11, "O": 69.97, "Ta": 24.92}, "how_its_cells_were_made": "The learned potential PET-MAD-S 1.6 cooled 6 melts of about 100 atoms (starting temperature 4100 to 4500 K) at 91 to 98 K/ps, with its pressure corrected to DFT's, to 45% of their starting temperature, and then to 300 K in a few ps. VASP, in r²SCAN+rVV10 without spin, then relaxed each glass's atoms and volume at 0 K. Springs kept the hot anions from pairing. So fast a quench leaves more disorder than a real glass has, and the composition may really crystallise or unmix.", "cell": "Number 6 of 6. One cell's values scatter about the glass's.", "atoms_in_the_cell": {"Bi": 5, "O": 70, "Ta": 25}, "structure": {"method": "A learned potential's quench, last relaxed in r²SCAN+rVV10 by our DFT code.", "cubic_cell_side_angstrom": 11.212, "positions_angstrom": {"Bi": [[9.74, 1.39, 2.83], [3.92, 7.69, 0.47], [7.34, 8.02, 5.9], [3.55, 4.51, 8.76], [4.45, 10.4, 5.88]], "O": [[5.45, 8.61, 10.07], [6.71, 10.22, 6.45], [7.2, 10.35, 9.24], [10.06, 3.97, 6.66], [2.44, 5.87, 4.73], [10.11, 5.19, 3.73], [5.81, 2.97, 1.95], [4.37, 1.19, 6.99], [5.59, 3.86, 8.24], [0.64, 1.56, 7.42], [6.61, 5.23, 0.6], [9.18, 1.04, 6.75], [9.65, 3.86, 9.29], [6.13, 1.81, 5.02], [2.17, 5.59, 10.68], [4.58, 3.79, 10.6], [9.39, 2.15, 0.63], [9.66, 7.34, 8.34], [5.3, 9.34, 1.21], [7.66, 1.06, 2.87], [0.35, 8.56, 9.79], [5.33, 8.4, 4.87], [2.69, 2.75, 0.7], [4.37, 0.99, 1.73], [1.85, 0.12, 3.26], [6.86, 2.9, 10.44], [3.86, 3.48, 6.32], [9.53, 5.12, 0.66], [8.84, 5.99, 6.26], [8.08, 9.36, 0.61], [2.08, 8.87, 0.89], [1.38, 6.18, 2.2], [9.97, 7.49, 2.03], [6.13, 7.41, 7.47], [6.92, 1.41, 7.79], [0.62, 2.56, 10.33], [1.7, 0.46, 0.76], [4.0, 5.24, 1.67], [0.64, 8.63, 3.6], [7.85, 5.48, 8.96], [2.21, 0.16, 5.89], [5.5, 10.7, 3.49], [7.65, 8.91, 3.17], [4.11, 9.39, 7.66], [10.56, 10.04, 0.86], [0.38, 4.07, 1.26], [4.07, 1.12, 10.35], [9.98, 10.39, 3.41], [3.12, 6.64, 7.83], [1.56, 3.06, 5.55], [11.13, 9.88, 6.22], [3.82, 1.97, 3.96], [5.98, 6.91, 2.54], [2.66, 2.36, 8.59], [0.31, 5.62, 8.64], [2.47, 8.98, 5.14], [3.67, 8.09, 2.87], [4.81, 4.57, 3.99], [1.53, 10.99, 9.59], [11.16, 0.94, 4.77], [7.48, 4.83, 3.56], [5.02, 6.05, 9.6], [6.45, 0.53, 0.27], [9.39, 2.77, 4.55], [7.22, 3.79, 6.1], [0.93, 8.01, 7.39], [8.83, 9.25, 6.9], [2.2, 3.49, 2.97], [9.78, 10.55, 8.73], [2.96, 8.11, 9.78]], "Ta": [[8.62, 4.46, 5.07], [10.66, 5.69, 2.08], [2.33, 4.66, 1.09], [5.94, 5.06, 2.43], [2.71, 1.55, 2.41], [10.57, 2.09, 6.19], [5.73, 8.79, 3.08], [2.22, 7.62, 3.89], [5.85, 1.35, 3.26], [0.86, 10.34, 4.7], [10.28, 3.46, 11.01], [2.15, 1.43, 10.26], [5.33, 2.16, 0.13], [9.61, 5.42, 8.07], [8.03, 10.95, 7.66], [0.97, 9.93, 11.16], [3.11, 4.08, 4.6], [5.86, 2.55, 6.83], [1.49, 7.13, 8.88], [4.62, 7.83, 8.47], [6.46, 4.74, 9.99], [9.3, 9.2, 2.12], [10.48, 9.03, 7.9], [2.48, 1.84, 6.72], [6.56, 9.97, 10.97]]}}, "density": {"method": "The volume that VASP's r²SCAN+rVV10 gave after the learned potential's quench.", "known_error": "It was 4% from the measured density (root mean square) in 45 oxide glasses and dense films.", "g_per_cm3": 7.88}, "thermal_conductivity": {"method": "Calculated by the harmonic theory of Allen and Feldman, in r²SCAN+rVV10 without spin, by our plane-wave PAW DFT code. That relaxed the cell's atoms again at its volume, to 0.003 eV/Å, and found its force constants by perturbation theory, at 500 eV and Γ. They were interpolated to 4×4×4 wavevectors, with the long-ranged forces of the Born charges. A mode's diffusivity sums its couplings to the others by the heat flux, and we gave that sum's delta function a Gaussian's standard deviation of 1 meV, which is four spacings of the lower half of the modes. The modes have Bose–Einstein statistics, and the structure is frozen at every temperature. Anharmonicity, the long free paths of sound waves, any electrons' heat and a film's interfaces are left out.", "known_error": "It usually reads low, and it failed its check on films. For about 55 bulk oxide glasses at room temperature, it gave a median 0.8 of the measured value, and 0.65 to 1.1 for eight in ten. About a quarter of those were measured as diffusivities, which we multiplied by our own heat capacities. For 19 oxide and nitride films the median was 0.8 too, but that range was 0.5 to 1.6, and it predicted the changes between one laboratory's films no better than assuming none. In–Zn and In–Ga–Zn oxides read 0.45 to 0.75, and no oxide of Hf or Zr could be checked. Other temperatures are nearly unchecked, and the cold values can be much lower still, as Si₃N₄'s was at 100 K.", "cautions": ["Some of these results are doubtful; see the notes after them."], "at_300_k_w_per_m_k": 0.684, "along_x_y_and_z_at_300_k_w_per_m_k": [0.673, 0.734, 0.647], "by_temperature_w_per_m_k": {"100 K": 0.356, "150 K": 0.479, "200 K": 0.569, "250 K": 0.635, "300 K": 0.684, "400 K": 0.749, "500 K": 0.786, "600 K": 0.81}, "notes_on_the_results": {"cautions": ["In this cell, some interpolated modes away from Γ are imaginary, and are left out."]}}, "dielectric_response": {"method": "Perturbation theory in r²SCAN+rVV10 by our DFT code, on a shifted 2×2×2 mesh, with the ions' part from the harmonic modes at Γ. One soft mode can dominate that part in a cell.", "known_error": "These weren't themselves checked against measurements. In 356 oxide cells both constants were a median 2% above those of a method in VASP, whose static constant erred by about 25% against measured oxides. That one was 1.6 to 1.8 times too high for five of nine films with much La or Zr, and only 0.4 to 0.6 of the four highest measured constants, those of Nb₂O₅, SrTa₂O₆, LaLuO₃ and a bismuth borate.", "electronic_dielectric_constant": 4.54, "static_dielectric_constant": 22.8, "mean_born_charges_e": {"Bi": 4.53, "O": -2.57, "Ta": 6.3}}, "run_times": ["r²SCAN+rVV10 relaxation, perturbation theory with a field and Allen–Feldman sums in our DFT code (100 atoms): 608 s on 16 vCPUs (AMD EPYC)."]}